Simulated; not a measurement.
{"formula": "La2Rh2Al", "space_group": "Cmce", "property": "relaxed structure and formation energy", "method": {"name": "r²SCAN", "program": "dft", "known_error": "On alloys and other crystals with few anions or none in our tests, it missed measured formation enthalpies by 0.05 eV per atom and volumes by 1.5% on average. Its competing phases and elements may have used any of our builds. Put on one zero, their energies agreed within 0.13 meV per atom in nine of ten, but about one magnetic run in fifty ended in another state."}, "notes": ["A learned potential took the relaxation's first steps, and DFT finished it. No distortion of lower symmetry was looked for, except any that an order of spins or orbitals brings, so the crystal may be unstable against one.", "The hull is built from a list of measured and predicted phases of these elements, in the same method. Most of those were relaxed by a learned potential and then loosely by DFT, which in a few left the potential's cell as it was.", "In our tests the cohesive energies of 22 transition metals missed by 0.4 eV per atom on average, and a compound carries its elements' errors in proportion.", "The states at the Fermi level are averaged over about 0.1 eV.", "The formation energy is relative to double hcp La, fcc Rh and fcc Al."], "structure": {"cell": {"a": 5.983, "b": 10.61, "c": 7.045}, "sites": [["La", "8f", 0, 0.16, 0.4153], ["Rh", "8e", 0.25, 0.3998, 0.25], ["Al", "4a", 0, 0, 0]], "relaxed_in": "r²SCAN", "before_relaxation": {"source": "a calculated one, made by putting other elements into a structure from the Materials Project or the Crystallography Open Database and relaxing it with the learned potential PET-OMat", "space_group": "Cmce", "cell": {"a": 5.977, "b": 10.546, "c": 7.187}, "sites": [["La", "8f", 0, 0.16, 0.4174], ["Rh", "8e", 0.25, 0.3998, 0.25], ["Al", "4a", 0, 0, 0]]}}, "values": {"formation_energy_eV_per_atom": -0.826, "energy_above_hull_meV_per_atom": 19, "cohesive_energy_eV_per_atom": 5.29, "band_gap_eV": 0.0, "states_at_fermi_level_per_eV_per_atom": 0.87, "unenhanced_sommerfeld_coefficient_mJ_per_K2_per_mol_of_atoms": 2.05, "density_g_per_cm3": 7.58, "volume_Å3_per_atom": 22.36, "magnetic_order": "none", "dimensions_of_bonding": 3, "is_polar": false, "nearest_neighbours_Å": {"Rh–Al": 2.54, "La–Rh": 2.86}, "neighbours": {"La": "6 Rh (2 at 2.86, 2 at 3.17 and 2 at 3.35 Å), 4 Al (1 at 3.38, 2 at 3.49 and 1 at 3.66 Å) and 7 La at 3.60 to 4.01 Å", "Rh": "2 Al at 2.54 Å (131° apart), 6 La (2 at 2.86, 2 at 3.17 and 2 at 3.35 Å) and 2 Rh at 2.99 Å", "Al": "4 Rh at 2.54 Å and 8 La (2 at 3.38, 4 at 3.49 and 2 at 3.66 Å) [icosahedron]"}, "lowest_mixture_of_other_formulas": [{"formula": "La4Rh3", "space_group": "I-43d", "share_of_atoms": 0.467, "formation_energy_eV_per_atom": -0.736, "structure_is_from": "the Materials Project"}, {"formula": "LaRhAl", "space_group": "Pnma", "share_of_atoms": 0.4, "formation_energy_eV_per_atom": -0.864, "structure_is_from": "the Materials Project"}, {"formula": "RhAl", "space_group": "Pm-3m", "share_of_atoms": 0.133, "formation_energy_eV_per_atom": -1.167, "structure_is_from": "the Materials Project"}], "energy_above_that_mixture_meV_per_atom": 19}, "notes_on_the_results": {"notes": ["Another structure of this formula, one from Alexandria in space group C2/c, lies 17 meV per atom below the crystal. That structure has a formation energy of −0.843 eV per atom and 22.3 Å³ per atom, and is listed with 10 atoms in its primitive cell. On its own mesh of k-points, that structure's gap is zero in r²SCAN.", "No lower state came from starting with parallel or opposed spins."]}, "run_times": {"relaxation_and_ground_state": ["The learned potential PET-MAD, first guess at the structure, which DFT may not use (10 atoms): 12 s on 4 vCPUs (AMD EPYC).", "r²SCAN single point, 11 runs: from 8 s (10 atoms, 144 k-points, light settings) to 75 s (10 atoms, 480 k-points) on 4 vCPUs, summing to 5.7 min.", "r²SCAN relaxation, 2 runs (10 atoms): 12 s (480 k-points, 5 steps) and 20 s (180 k-points, 8 steps) on 16 vCPUs (AMD EPYC).", "r²SCAN single point with band energies (10 atoms, 240 k-points, bands at 193 k-points): 50 s on 4 vCPUs (Intel Xeon 6975P-C).", "Together these used 35 vCPU-minutes."]}}